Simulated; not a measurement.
{"formula": "C12H10O2PbS2", "space_group": "P2_1/c", "property": "spin–orbit splittings at the band edges", "method": {"name": "r²SCAN with spin–orbit coupling", "program": "dft", "known_error": "In our tests on 11 semiconductors with no atom heavier than tellurium, r²SCAN's split-off energies were typically 5% under the measured ones (in Carrier and Wei, arXiv:cond-mat/0403409), while its gaps are usually too narrow, and its spin splittings have had only one test against measurement (Sakano et al., arXiv:1205.3005)."}, "notes": ["The bands, and so the gap, were made self-consistent with spin–orbit coupling, with no atom moved.", "The crystal has an inversion, which with time reversal keeps every level twofold, so no band's spins are split.", "Coordinates of k are in the reciprocal axes of the conventional cell.", "The remaining notes are on the crystal's structure and ground state.", "Without spin–orbit coupling, the gap in r²SCAN+rVV10 of a compound of Pb, Bi or Po can be far wider than the real one, as it is in PbTe and Bi₂Te₃.", "With spin–orbit coupling a gap in r²SCAN+rVV10 is usually too narrow, so it needn't be nearer the real one than the gap without."], "caution": "The crystal's structure or ground state is in some doubt; see the notes after the results.", "values": {"r²SCAN_gap_without_the_coupling_eV": 1.41, "r²SCAN_gap_with_the_coupling_eV": 1.15, "valence_top_at": "near k = (0.46, 0.48, 0)", "conduction_bottom_at": "Γ", "valence_spin_splitting_meV": 0, "valence_spin_splitting_coefficient_α_eV_Å": 0, "conduction_spin_splitting_meV": 0, "conduction_spin_splitting_coefficient_α_eV_Å": 0}, "structure": {"cell": {"a": 14.987, "b": 5.11, "c": 7.554, "beta": 97.71}, "sites": [["Pb", "2a", 0, 0, 0], ["H", "4e", 0.1932, 0.1408, 0.7084], ["H", "4e", 0.2325, 0.6422, 0.5048], ["H", "4e", 0.3529, 0.1419, 0.6652], ["H", "4e", 0.3927, 0.6445, 0.4637], ["H", "4e", 0.491, 0.335, 0.7531], ["C", "4e", 0.2007, -0.0009, 0.3576], ["C", "4e", 0.2364, 0.2985, 0.7645], ["C", "4e", 0.2581, 0.7008, 0.9295], ["C", "4e", 0.3267, 0.2975, 0.741], ["C", "4e", 0.3485, 0.7001, 0.9072], ["C", "4e", 0.3828, 0.0013, 0.3126], ["O", "4e", 0.4719, -0.0083, 0.2892], ["S", "4e", 0.0853, 0.502, 0.8846]], "relaxed_in": "r²SCAN+rVV10", "starting_structure": "a measured one from the Crystallography Open Database"}, "ground_state": {"method": "r²SCAN+rVV10", "program": "dft", "energy_above_hull_meV_per_atom": 184, "magnetic_order": "none"}, "notes_on_the_results": {"notes": ["Without the coupling, neither edge is a threefold level that lies clear of the other bands, so no split-off energy is given.", "The remaining notes are on the crystal's structure and ground state.", "The crystal's relaxation moved far from the starting structure."]}, "run_times": {"this_property": ["r²SCAN single point, 2 runs (54 atoms): 8 s (18 k-points) and 19 s (64 k-points) on 16 vCPUs (AMD EPYC).", "r²SCAN single point with band energies, 2 runs (54 atoms, 18 k-points): 18 s (bands at 24 k-points) and 25 s (bands at 55 k-points) on 16 vCPUs (AMD EPYC).", "r²SCAN+SOC single point with band energies (54 atoms, 18 k-points, with a search for the band edges over many further k-points): 54 s on 16 vCPUs (AMD EPYC).", "Together these used 33 vCPU-minutes."]}}